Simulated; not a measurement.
{"formula": "C20H34N4O8Pd", "space_group": "P-1", "property": "relaxed structure and formation energy", "method": {"name": "r²SCAN+rVV10", "program": "dft", "known_error": "On molecular and organic crystals with hydrogen in our tests, none with a Hubbard U, it put 14 formation energies 0.1 eV per atom below their measured enthalpies, and made volumes 5% too small, on average. Its competing phases and elements may have used any of our builds. Put on one zero, their energies agreed within 0.13 meV per atom in nine of ten, but about one magnetic run in fifty ended in another state."}, "notes": ["The hull is built from a list of measured and predicted phases of these elements, in the same method. Most of those were relaxed by a learned potential and then loosely by DFT, which in a few left the potential's cell as it was.", "In our tests the cohesive energies of 22 transition metals missed by 0.4 eV per atom on average, and a compound carries its elements' errors in proportion.", "The formation energy leaves out zero-point energy, which matters with so much hydrogen.", "The cohesive energy is relative to free atoms, and not to free molecules.", "An organic compound can lie far above the hull and still keep, since its bonds change only over high barriers.", "The groups are judged by their atoms' distances, and leave out bonds to metals.", "A label such as N1 counts that element's sites, in the structure's order.", "The formation energy is relative to N₂ molecules, H₂ molecules, fcc Pd (ferromagnetic in r²SCAN+rVV10, unlike the real metal; the moments lower that metal by about 10 meV per Pd atom), graphite and O₂ molecules.", "Our list of phases has no other structure of this formula, so none was compared.", "In a crystal of molecules, the gap in r²SCAN+rVV10 was typically 35 to 45% narrower than by G₀W₀ in our tests."], "structure": {"cell": {"a": 7.571, "b": 9.322, "c": 9.696, "alpha": 98.15, "beta": 111.08, "gamma": 113.97}, "sites": [["N", "2i", 0.0236, 0.7038, 0.9028], ["N", "2i", 0.4684, 0.2123, 0.4655], ["H", "2i", 0.0405, 0.1931, 0.6468], ["H", "2i", 0.1403, 0.5895, 0.6173], ["H", "2i", 0.1827, 0.4101, 0.7426], ["H", "2i", 0.1962, 0.7916, 0.616], ["H", "2i", 0.205, 0.0685, 0.4953], ["H", "2i", 0.2067, 0.7109, 0.379], ["H", "2i", 0.2152, 0.0182, 0.7476], ["H", "2i", 0.2034, 0.328, 0.4898], ["H", "2i", 0.2512, 0.2584, 0.9287], ["H", "2i", 0.2553, 0.5488, 0.4191], ["H", "2i", 0.35, 0.7175, 0.216], ["H", "2i", 0.4687, 0.1174, 0.9179], ["H", "2i", 0.4631, 0.4447, 0.6563], ["H", "2i", 0.4948, 0.392, 0.9271], ["H", "2i", 0.4907, 0.31, 0.1905], ["H", "2i", 0.4837, 0.1177, 0.1483], ["H", "2i", 0.4717, 0.9325, 0.3161], ["Pd", "1a", 0, 0, 0], ["C", "2i", 0.2041, 0.3033, 0.7097], ["C", "2i", 0.2583, 0.7044, 0.6157], ["C", "2i", 0.2969, 0.6771, 0.4716], ["C", "2i", 0.3098, 0.3261, 0.6007], ["C", "2i", 0.3357, 0.2788, 0.8565], ["C", "2i", 0.3594, 0.1856, 0.5648], ["C", "2i", 0.373, 0.1338, 0.8128], ["C", "2i", 0.3621, 0.1577, 0.3098], ["C", "2i", 0.4935, 0.1671, 0.7144], ["C", "2i", 0.4829, 0.7808, 0.7576], ["O", "2i", 0.1199, 0.6293, 0.8867], ["O", "2i", 0.1462, 0.8654, 0.9809], ["O", "2i", 0.1751, 0.3617, 0.1481], ["O", "2i", 0.1574, 0.0674, 0.236]], "relaxed_in": "r²SCAN+rVV10", "before_relaxation": {"source": "a measured one from the Crystallography Open Database", "space_group": "P-1", "cell": {"a": 7.643, "b": 9.889, "c": 9.896, "alpha": 102.64, "beta": 110.96, "gamma": 111.16}, "sites": [["N", "2i", 0.0369, 0.7223, 0.8952], ["N", "2i", 0.4655, 0.2155, 0.4681], ["H", "2i", 0.0606, 0.2135, 0.6515], ["H", "2i", 0.1748, 0.5987, 0.6057], ["H", "2i", 0.1965, 0.3989, 0.7612], ["H", "2i", 0.1964, 0.7671, 0.607], ["H", "2i", 0.2151, 0.0944, 0.4966], ["H", "2i", 0.2154, 0.6947, 0.3824], ["H", "2i", 0.2211, 0.0334, 0.7304], ["H", "2i", 0.2336, 0.3422, 0.5268], ["H", "2i", 0.245, 0.2456, 0.9134], ["H", "2i", 0.2759, 0.5617, 0.4186], ["H", "2i", 0.374, 0.7458, 0.2267], ["H", "2i", 0.4437, 0.1131, 0.8894], ["H", "2i", 0.4605, 0.4282, 0.6833], ["H", "2i", 0.4678, 0.3641, 0.9307], ["H", "2i", 0.485, 0.2892, 0.2003], ["H", "2i", 0.4951, 0.1258, 0.1665], ["H", "2i", 0.4997, 0.9314, 0.335], ["Pd", "1a", 0, 0, 0], ["C", "2i", 0.2074, 0.3035, 0.7192], ["C", "2i", 0.2667, 0.7003, 0.6072], ["C", "2i", 0.3057, 0.6721, 0.4648], ["C", "2i", 0.3214, 0.3298, 0.6198], ["C", "2i", 0.3274, 0.2693, 0.8561], ["C", "2i", 0.3584, 0.1909, 0.5648], ["C", "2i", 0.3613, 0.1303, 0.7981], ["C", "2i", 0.3619, 0.1576, 0.3124], ["C", "2i", 0.4822, 0.1611, 0.704], ["C", "2i", 0.4889, 0.7848, 0.7526], ["O", "2i", 0.1306, 0.6502, 0.8715], ["O", "2i", 0.1524, 0.8772, 0.9683], ["O", "2i", 0.1547, 0.3398, 0.1445], ["O", "2i", 0.1611, 0.0665, 0.2345]]}}, "values": {"formation_energy_eV_per_atom": -0.244, "energy_above_hull_meV_per_atom": 258, "cohesive_energy_eV_per_atom": 4.42, "band_gap_eV": 2.5, "gap_is_direct": false, "least_direct_gap_eV": 2.51, "density_g_per_cm3": 1.71, "volume_Å3_per_atom": 8.2, "magnetic_order": "none", "covalent_groups_of_non_metals_per_formula_unit": {"NO3": 2, "C10H17NO": 2}, "dimensions_of_bonding": 0, "is_polar": false, "nearest_neighbours_Å": {"H–C": 1.09, "N–O": 1.23, "C–O": 1.26, "N–C": 1.33, "Pd–O": 2.01}, "neighbours": {"N1": "3 O (2 at 1.23 and 1 at 1.32 Å)", "N2": "3 C (1 at 1.33, 1 at 1.46 and 1 at 1.47 Å)", "H1, H2, H3, H4, H5, H6, H7, H8, H9, H10, H11, H12, H13, H14, H15, H16 and H17": "1 C at 1.09 to 1.10 Å", "Pd": "4 O (2 at 2.01 and 2 at 2.02 Å) [PdO₄ square]", "C1, C2, C4, C5, C7, C9 and C10": "2 H at 1.09 to 1.10 Å (107 to 108° apart) and 2 C at 1.50 to 1.53 Å (C–C–C 104 to 112°)", "C3": "2 H at 1.09 Å (107° apart), 1 N at 1.47 Å and 1 C at 1.53 Å (N–C–C 103°)", "C6": "1 H at 1.10 Å, 1 N at 1.46 Å and 2 C at 1.52 and 1.53 Å", "C8": "1 O at 1.26 Å, 1 N at 1.33 Å (O–C–N 122°) and 1 C at 1.50 Å", "O1 and O3": "1 N at 1.23 Å", "O2": "1 N at 1.32 Å and 1 Pd at 2.01 Å (N–O–Pd 119°)", "O4": "1 C at 1.26 Å and 1 Pd at 2.02 Å (C–O–Pd 120°)"}, "lowest_mixture_of_other_formulas": [{"formula": "NH3·H2O", "space_group": "Pbca", "share_of_atoms": 0.418, "formation_energy_eV_per_atom": -0.675}, {"formula": "C", "share_of_atoms": 0.276}, {"formula": "H2O", "space_group": "R-3", "share_of_atoms": 0.179, "formation_energy_eV_per_atom": -1.067, "structure_is_from": "the Materials Project"}, {"formula": "CH4", "space_group": "I-43m", "share_of_atoms": 0.112, "formation_energy_eV_per_atom": -0.258, "structure_is_from": "the Materials Project"}, {"formula": "Pd", "share_of_atoms": 0.015}], "energy_above_that_mixture_meV_per_atom": 258}, "measured": ["Measured at 173 K: a = 7.643 Å, b = 9.889 Å, c = 9.896 Å, α = 102.64°, β = 110.96° and γ = 111.16° (Takahashi and Ikeda, Acta Crystallographica E, 2009; COD 2224124). The relaxed volume is 8.0% smaller. In the measured cell, the relaxed fractional coordinates put every atom but H within 0.29 Å of its measured place, and every H within 0.35 Å. A measured place of H is often rough, above all where it was found with X-rays, which hardly see H and put it too near the atom that it is bonded to."], "notes_on_the_results": {"notes": ["DFT reaches this structure both by itself and after a learned potential has taken the relaxation's first steps. No distortion of lower symmetry was looked for, except any that an order of spins or orbitals brings, so the crystal may be unstable against one.", "Its volume ends 8% smaller than in the measured structure from which it began. The calculation leaves out thermal and zero-point expansion.", "Through its 3 O, N1 shares a corner with 1 Pd. Through its 4 O, Pd shares corners with 2 N. That count leaves out C.", "The strongest bonds, judged by their lengths, form separate PdC₂₀O₈N₄H₃₄ groups, and the shortest contact between those is H–H at 2.19 Å. Between atoms other than H it is C–O at 3.22 Å.", "No moments survive from a start with parallel spins.", "The band gap is indirect, from the zone-boundary point k = (0.5, 0, 0) to Γ. The least direct gap lies at the zone-boundary point k = (0.5, −0.5, 0). Here k is in the reciprocal axes of the conventional cell."]}, "run_times": {"relaxation_and_ground_state": ["The learned potential PET-MAD, first guess at the structure, which DFT may not use (67 atoms): 42 s on 4 vCPUs (Intel Xeon).", "r²SCAN+rVV10 single point, 2 runs (67 atoms, 3×3×3 k-mesh, spin-polarised): 24 to 29 s each on 16 vCPUs (Intel Xeon).", "r²SCAN+rVV10 relaxation, 5 runs (67 atoms): from 11 s (3×3×3 k-mesh, 2 steps) to 69 s (3×3×3 k-mesh, 13 steps) on 16 vCPUs, summing to 2.4 min.", "r²SCAN+rVV10 single point with band energies, 2 runs (67 atoms, 3×3×3 k-mesh): 27 s (bands at 59 k-points) and 35 s (bands at 94 k-points) on 16 vCPUs (Intel Xeon).", "Together these used 72 vCPU-minutes."]}}